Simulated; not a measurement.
{"step": "Ti(CH3CH(CH3)O)(NH3)* → Ti(NH3)* + CH3CH(CH3)O*", "face": "TiN(100)", "about": "Part of a network of reactions for the thermal atomic layer deposition of TiN on itself. The slab was cut from the crystal at rev-vdW-DF2's lattice (a = 4.230 Å), and is 6.4 Å thick, with its lowest 50% of atoms held and N and Ti outermost. In rev-vdW-DF2 it had the lowest surface energy of 6 endings with the film's own formula, of 6 low-index faces that aren't polar, each in its smallest cell. In rev-vdW-DF2's tests of this slab with Cl, CO and an adatom, a finer k-mesh than the energies' moved an energy of adsorption by up to 0.03 eV (1.4%), a wider cell (where the site was the same) by 0.010 eV (0.5%), and more held layers by 0.12 eV (6.2%), where the percentages are of those energies' mean size. Its low work function can bring the program's warning of density in the vacuum, but 7.5 Å more vacuum moved the energies of NH₃, NH₂ and Br by under 0.001 eV (0.1% of their binding). Vibrations are taken on a rigid slab, so by the reduced mass the stretch of a bond to one of its N, other than H's, can be a quarter or more too low.", "method": "Plane-wave PAW DFT in our DFT code. rev-vdW-DF2 made the structures and vibrations, from starts that learned potentials proposed, and r²SCAN+rVV10, optB88-vdW and RPBE are single points on those structures. optB88-vdW is close kin to rev-vdW-DF2, so their agreement shows little, and RPBE has no dispersion, so it binds large fragments too weakly. A star marks what is adsorbed. Each fragment is alone in its cell on a clean face, where a film that grows is crowded and rough. Energies are electronic, with no zero-point energy unless they say so. The slab is Ti48N48, with its lowest 48 atoms held, in a cell of 1.07 nm² by 25 Å, with a dipole correction. Its k-mesh is 2×2 shifted for structures and 3×3 for energies, which are extrapolated from a Gaussian smearing of 0.2 eV. Each energy had a search for lower electronic states. rev-vdW-DF2's also tested for a magnet, and the other methods have spin only where it found one. Wavenumbers are with the slab held still, so by the reduced mass the stretch of a bond to one of its atoms is too low, by up to about half where that atom is much the lighter. Reactants and products are each at their lowest found, and apart, from runs that aren't among those timed here. Atoms count as bonded within 1.22 times the sum of their covalent radii plus 0.1 Å, and hollows of different stacking aren't told apart.", "search": "The learned potential PET-MAD began 18 scans and 40 guesses with the bonds half made, and refined the lowest, which it also tried at 24 other places. Another learned potential climbed from 32 copies of the lowest tops. DFT tried 4 of the lowest paths, and a lower one may exist. Moves between sites and conformers are taken to be faster than the step. One calculator jumped between all these structures, which is the likely cause of any warning on its trajectory's energy.", "known_errors": ["Against 15 barriers of small molecules on Ru, Rh, Ir and NiAl, derived from measurements (three are those of functionals that match molecular beams, one of them RPBE), the mean absolute error was 0.41 eV (46% of the mean size) in rev-vdW-DF2, 0.50 (55%) in r²SCAN+rVV10, 0.35 (39%) in optB88-vdW and 0.16 (18%) in RPBE. On average rev-vdW-DF2 put the 7 from the gas 0.56 eV (77%) too low, the 5 splittings on the surface 0.29 eV (31%) too low and the 3 recombinations 0.28 eV (22%) too high. In rev-vdW-DF2, 29 differences between them of over 0.2 eV (0.87 on average) were 58% off, and 86% had the right sign. So rev-vdW-DF2 missed our pass mark (0.2 eV and 25%, with differences under 50% off and 85% right in sign). RPBE met it. Trends between faces are barely tested. No measured case had a halogen, a precursor or a large ligand, or was on Mo or a silicide.", "In all 26 whole reactions that were checked against tabulated enthalpies (of metal halides, carbonyls and RuO₄), all four methods put the way from the gaseous precursor to the film too far uphill, by a mean 1.6 to 1.9 eV a molecule (47% to 57% of the mean size). Their spread doesn't show this error, and how it's shared among the steps is unknown.", "A random 162 steps were searched again on PET-MAD alone, about three times as hard and from another seed. In rev-vdW-DF2 its top was over 0.1 eV lower (about 14% of a typical barrier) in 24, and that much higher in 11. Only 10 of the lower ones were converged saddles that lead to the products, and those were at most 0.5 eV lower.", "As a test of the program alone, VASP made r²SCAN+rVV10 single points on the same structures for 1099 steps of smaller fragments without spin. Its barriers differed from our DFT code's by a mean 0.004 eV (0.6% of their mean size), and by at most 0.03."], "outcome": "The top is a saddle that was converged on DFT's forces, with a negative curvature along its mode. DFT relaxations from its two sides gave the structures before and after it. Those could stop at 0.05 eV/Å, so either may be a shelf and no true minimum.", "top_above_the_reactants_eV": {"rev-vdW-DF2": 1.08, "r²SCAN+rVV10": 1.11, "optB88-vdW": 1.06, "RPBE": 1.02, "range": "0.09 eV, 8% of their mean size (0.05 eV without RPBE)"}, "reaction_energy_eV": {"rev-vdW-DF2": 1.33, "r²SCAN+rVV10": 1.41, "optB88-vdW": 1.33, "RPBE": 1.1, "range": "0.31 eV, 24% of their mean size (0.08 eV without RPBE)", "signs": "agree"}, "rates": {"about": "By transition-state theory, at kT/h over the highest in free energy of the top and the two sides, with no tunnelling, diffusion or count of equivalent paths. Where two fragments meet, a constant is per site, and is to be multiplied by both coverages. The adsorbate's atoms vibrate harmonically on a rigid slab, with imaginary modes and those under 50 cm⁻¹ raised to that, which understates the entropy of what is loosely bound.", "°C": [200, 300, 400], "forward": {"rev-vdW-DF2_zero_point_change_to_the_top_eV": 0.0, "rev-vdW-DF2_prefactor_over_the_top_at_300_°C_per_s": "8.2e+11", "log10_rate_constant_per_s": {"rev-vdW-DF2": [-0.7, 1.9, 3.7], "r²SCAN+rVV10": [-1.5, 1.2, 3.1], "optB88-vdW": [-0.7, 1.9, 3.7], "RPBE": [1.1, 3.0, 4.3], "range": [2.6, 1.8, 1.2], "range_without_RPBE": [0.8, 0.7, 0.6]}}, "backward": {"rev-vdW-DF2_zero_point_change_to_the_top_eV": 0.01, "rev-vdW-DF2_prefactor_over_the_top_at_300_°C_per_s": "3.2e+11", "log10_rate_constant_per_s": {"rev-vdW-DF2": [13.0, 13.1, 13.1], "r²SCAN+rVV10": [13.0, 13.1, 13.1], "optB88-vdW": [13.0, 13.1, 13.1], "RPBE": [12.3, 12.2, 12.1], "range": [0.7, 0.9, 1.0], "range_without_RPBE": [0.0, 0.0, 0.0]}}}, "in_rev-vdW-DF2": {"apart": {"Ti(CH3CH(CH3)O)(NH3)*": "Ti to 1 N and 4 Ti; O to 1 Ti", "Ti(NH3)*": "Ti to 2 N and 2 Ti", "CH3CH(CH3)O*": "O to 1 Ti"}, "along_the_path": {"before": {"eV_against_the_top_on_the_structures_mesh": -1.09, "parting_Ti1–O12_Å": 1.91, "bonded": "Ti to 1 N and 4 Ti; O to 1 Ti"}, "top": {"eV_against_the_top_on_the_structures_mesh": 0.0, "parting_Ti1–O12_Å": 2.68, "bonded": "Ti to 2 N and 2 Ti; O to 1 Ti"}, "after": {"eV_against_the_top_on_the_structures_mesh": -0.14, "parting_Ti1–O12_Å": 3.49, "bonded": "Ti to 2 N and 2 Ti; O to 1 Ti"}}, "at_the_top": {"bonds_to_the_slab_Å": {"Ti1–N(s)": [1.96, 2.18], "Ti1–Ti(s)": [2.47, 2.49], "O12–Ti(s)": [2.05]}, "own_bonds_Å": {"C2–C6": 1.53, "C6–C8": 1.53, "C6–O12": 1.41, "Ti1–N13": 2.25}, "bader_charge_e": 0.36, "bader_charges_e": {"Ti1": 1.1, "C2": 0.02, "C6": 0.56, "C8": 0.01, "O12": -1.16, "N13": -1.14}, "work_function_eV": {"clean": 3.17, "with_it": 2.41}, "d_band_centre_of_the_bonded_atoms_when_clean_eV": 0.79, "largest_move_of_a_slab_atom_Å": 0.24, "wavenumbers_cm-1": "68i 52 60 62 100 135 139 175 217 220 234 257 267 296 381 387 439 475 509 553 808 881 903 933 1100 1106 1116 1141 1267 1299 1327 1344 1420 1423 1437 1445 1572 1605 2716 2913 2919 2976 2986 2994 2997 3226 3389 3443", "structure_Å": "Ti1 0.00 0.00 1.61; C2 -0.10 -4.56 3.55; H3 0.55 -5.24 4.13; H4 -0.65 -5.15 2.81; H5 -0.83 -4.10 4.24; C6 0.72 -3.47 2.85; H7 1.45 -3.99 2.17; C8 1.57 -2.67 3.83; H9 2.35 -3.31 4.29; H10 0.96 -2.26 4.66; H11 2.07 -1.84 3.31; O12 -0.12 -2.64 2.08; N13 -0.79 -0.34 3.69; H14 -0.21 -0.23 4.53; H15 -0.97 -1.35 3.56; H16 -1.67 0.15 3.85; Ti(s) -1.29 1.21 -0.14; Ti(s) 1.57 -0.66 -0.18; N(s) 0.88 1.39 0.19; N(s) -0.70 -0.91 0.02; Ti(s) -0.31 -3.07 0.08"}}, "notes": ["In rev-vdW-DF2, r²SCAN+rVV10, optB88-vdW, RPBE the top lies below the reactants or the products, so the barrier is only the rise to the higher of those."], "notes_on_the_results": {"doubts": ["The minimum just after the top lies 0.42 eV below the products apart, so the way back from there is that much higher."]}, "run_times": ["a search for a fragment's poses with the learned potential PET-MAD (112 atoms): 656 s on 16 vCPUs (AMD EPYC).", "a search for a step's saddles with the learned potential PET-MAD (112 atoms): 2,246 s on 16 vCPUs (Intel Xeon).", "rev-vdW-DF2 search for a saddle and its ends in our DFT code, with the learned potential PET-MAD choosing the steps, 2 runs (112 atoms): 638 to 1,001 s each on 16 vCPUs (AMD EPYC).", "rev-vdW-DF2 relaxation of a slab in our DFT code (96 atoms): 72 s on 16 vCPUs (Intel Xeon).", "rev-vdW-DF2 single point on a slab in our DFT code, with a search for lower electronic states, 3 runs (96 to 112 atoms): 53 to 1,004 s each on 16 vCPUs (AMD EPYC, Intel Xeon).", "r²SCAN+rVV10 single point on a slab in our DFT code, with a search for lower electronic states, 2 runs (96 to 112 atoms): 141 to 422 s each on 16 vCPUs (AMD EPYC, Intel Xeon).", "optB88-vdW single point on a slab in our DFT code, with a search for lower electronic states, 2 runs (96 to 112 atoms): 53 to 69 s each on 16 vCPUs (AMD EPYC).", "RPBE single point on a slab in our DFT code, with a search for lower electronic states, 2 runs (96 to 112 atoms): 54 to 125 s each on 16 vCPUs (AMD EPYC, Intel Xeon).", "searches for saddles and their ends with a learned potential, and not DFT (112 atoms): 19 s on one shared H100.", "rev-vdW-DF2 force constants of an adsorbate by finite differences in our DFT code, 3 runs (112 atoms): 458 to 716 s each on 16 vCPUs (AMD EPYC)."]}